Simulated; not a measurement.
{"formula": "Nb5Ru10AlB4", "space_group": "P4/m", "property": "electric field gradients and quadrupole couplings", "method": {"name": "r²SCAN", "program": "dft", "known_error": "In our tests on 74 crystals, 83 quadrupole couplings of various elements lay typically 10% from the measured ones, and within 25% four times in five, though small ones can be far off."}, "notes": ["The gradients are for atoms at rest. Vzz is the tensor's principal value of largest size. A coupling is the size of eQVzz/h, for the isotope's tabulated quadrupole moment Q (Stone, IAEA, INDC(NDS)-0833, 2021). A site's number counts its element's sites in the structure's order."], "structure": {"cell": {"a": 9.315, "c": 2.999}, "sites": [["Nb", "1a", 0, 0, 0], ["Nb", "4j", 0.1803, 0.3264, 0], ["Ru", "2f", 0, 0.5, 0.5], ["Ru", "4k", 0.0718, 0.7809, 0.5], ["Ru", "4k", 0.2857, 0.5701, 0.5], ["Al", "1c", 0.5, 0.5, 0], ["B", "4j", 0.1287, 0.6171, 0]], "relaxed_in": "r²SCAN", "starting_structure": "a guess, made by putting other elements into another crystal's structure, and relaxing or resizing it with learned potentials"}, "values": {"sites": {"Nb1": {"Vzz_1e21_V_per_m2": -1.25, "asymmetry": 0.0, "isotope": "93Nb", "quadrupole_coupling_size_MHz": 9.68, "highest_NQR_line_MHz": 1.61}, "Nb2": {"Vzz_1e21_V_per_m2": 3.7, "asymmetry": 0.32, "isotope": "93Nb", "quadrupole_coupling_size_MHz": 28.6, "highest_NQR_line_MHz": 4.73}, "Ru1": {"Vzz_1e21_V_per_m2": 6.29, "asymmetry": 0.62, "isotope": "101Ru", "quadrupole_coupling_size_MHz": 70.0, "highest_NQR_line_MHz": 19.7}, "Ru2": {"Vzz_1e21_V_per_m2": -2.84, "asymmetry": 0.17, "isotope": "101Ru", "quadrupole_coupling_size_MHz": 31.6, "highest_NQR_line_MHz": 9.42}, "Ru3": {"Vzz_1e21_V_per_m2": -2.77, "asymmetry": 0.55, "isotope": "101Ru", "quadrupole_coupling_size_MHz": 30.8, "highest_NQR_line_MHz": 8.79}, "Al": {"Vzz_1e21_V_per_m2": 0.64, "asymmetry": 0.0, "Vzz_axis": "along c", "isotope": "27Al", "quadrupole_coupling_size_MHz": 2.28, "highest_NQR_line_MHz": 0.684}, "B": {"Vzz_1e21_V_per_m2": 0.16, "asymmetry": 0.48, "isotope": "11B", "quadrupole_coupling_size_MHz": 0.158, "highest_NQR_line_MHz": 0.082}}}, "ground_state": {"method": "r²SCAN", "program": "dft", "energy_above_hull_meV_per_atom": 0, "magnetic_order": "none"}, "notes_on_the_results": {"notes": ["By Löwdin's projections, Al's p orbital along the axis of Vzz holds 0.71 electrons, and the two across it 0.82 each on average. These counts move charge from anions to cations, so they compare only between sites with like neighbours, and to about 0.03 electron. In our tests an imbalance of under 0.2 electron followed the gradient poorly.", "At Nb1, Nb2, Ru1, Ru2, Ru3 and B, a coarser mesh of k-points may change the gradient by up to a quarter, or by 0.04 × 10²¹ V/m² where it is small."]}, "run_times": {"this_property": ["r²SCAN single point with electric field gradients, 2 runs (20 atoms): 14 s (352 k-points) and 20 s (700 k-points) on 16 vCPUs (AMD EPYC).", "r²SCAN single point (20 atoms, 352 k-points): 19 s on 16 vCPUs (AMD EPYC).", "Together these used 14 vCPU-minutes."]}}